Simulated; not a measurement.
{"formula": "Co3Ni", "space_group": "Pm-3m", "property": "plasma frequency and Fermi velocity", "method": {"name": "r²SCAN", "program": "The DFT code and BoltzTraP2 26.3.1", "known_error": "In our tests on 28 metals, its plasma frequencies missed the measured ones by 13% in the median and were mostly too high, most of all in the magnets Fe and FeSn, at 1.7 and 2.6 times the measured."}, "notes": ["BoltzTraP2 interpolated the bands from 1015 irreducible k-points. The sums over the Fermi surface are at 300 K, without spin–orbit coupling. The plasma frequency is Drude's, unscreened. All electrons are taken to have one mean free path λ, which isn't calculated. Correlations that make electrons heavier are left out.", "These are the figures of the magnetic order that is given, and can change much with that order.", "The remaining notes are on the crystal's structure and ground state.", "r²SCAN puts the magnetic metals Cr, Fe and Co too low in energy beside many of their compounds, so one that has been made can seem unstable, most of all where that element is among its competing phases.", "r²SCAN can give a metal moments that are too large, or that the real one lacks, and can choose the wrong order."], "caution": "The crystal's structure or ground state is in some doubt; see the notes after the results.", "values": {"plasma_frequency_eV": 7.34, "rms_fermi_velocity_1e5_m_per_s": 5.35, "resistivity_times_mean_free_path_1e-16_ohm_m2": 6.65, "spin_polarisation_of_current_percent": 56}, "structure": {"cell": {"a": 3.498}, "sites": [["Co", "3c", 0, 0.5, 0.5], ["Ni", "1a", 0, 0, 0]], "relaxed_in": "r²SCAN", "starting_structure": "a calculated one from the Materials Project"}, "ground_state": {"method": "r²SCAN", "program": "dft", "energy_above_hull_meV_per_atom": 14, "magnetic_order": "ferromagnetic"}, "notes_on_the_results": {"notes": ["The mean plasma frequency is 6.49 eV for the majority spin and 3.43 eV for the minority spin, which add in squares. In these sums the two spins have 0.13 and 0.64 states per eV and atom, with root-mean-square velocities of 11.6 and 2.73 × 10⁵ m/s. With one relaxation time, the current's spin polarisation is 56%, in favour of the majority spin.", "The remaining notes are on the crystal's structure and ground state.", "The crystal lies 14 meV per atom above another structure of this formula, one from the Materials Project in space group P6_3/mmc."]}, "run_times": {"this_property": ["r²SCAN single point with band energies, 6 runs (4 atoms, 5,324 k-points, spin-polarised): from 17 s (bands at 84 k-points) to 29 s (bands at 408 k-points) on 4 vCPUs (AMD EPYC), summing to 2.2 min.", "r²SCAN single point with band energies, 2 runs (4 atoms, 5,324 k-points, spin-polarised): 8 s (bands at 508 k-points) and 9 s (bands at 507 k-points) on 16 vCPUs (AMD EPYC).", "BoltzTraP2, band interpolation and Boltzmann transport, 4 runs (4 atoms, 14 bands): from 23 s (84 irreducible k-points) to 35 s (1,015 irreducible k-points) on 4 vCPUs (AMD EPYC), summing to 1.8 min.", "Together these used 21 vCPU-minutes."]}}